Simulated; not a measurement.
{"formula": "Y3SbO7", "space_group": "P-1", "property": "electric field gradients and quadrupole couplings", "method": {"name": "r²SCAN", "program": "dft", "known_error": "In our tests on 74 crystals, 83 quadrupole couplings of various elements lay typically 10% from the measured ones, and within 25% four times in five, though small ones can be far off."}, "notes": ["The gradients are for atoms at rest. Vzz is the tensor's principal value of largest size. A coupling is the size of eQVzz/h, for the isotope's tabulated quadrupole moment Q (Stone, IAEA, INDC(NDS)-0833, 2021). A site's number counts its element's sites in the structure's order.", "Spin–orbit coupling is left out, which can move the gradients at and beside Sb. In our tests it moved some heavy elements' by next to nothing, and Bi's in Bi₂Se₃ by over half.", "The remaining notes are on the crystal's structure and ground state.", "The gap in r²SCAN is typically 20 to 30% too narrow, by our tests."], "caution": "Some of these results are doubtful; see the notes after them.", "structure": {"cell": {"a": 6.373, "b": 6.429, "c": 7.508, "alpha": 73.21, "beta": 89.81, "gamma": 81.93}, "sites": [["Y", "2i", 0.262, 0.4721, 0.3858], ["Y", "2i", 0.2647, 0.4652, 0.8831], ["Y", "2i", 0.4602, 0.9947, 0.2514], ["Sb", "1a", 0, 0, 0], ["Sb", "1b", 0, 0, 0.5], ["O", "2i", 0.0713, 0.6684, 0.6106], ["O", "2i", 0.0758, 0.6788, 0.047], ["O", "2i", 0.0971, 0.9356, 0.2669], ["O", "2i", 0.2886, 0.0635, 0.5165], ["O", "2i", 0.2902, 0.0664, 0.9528], ["O", "2i", 0.4412, 0.3513, 0.1656], ["O", "2i", 0.4548, 0.3612, 0.6573]], "relaxed_in": "r²SCAN", "starting_structure": "a guess, made by putting other elements into another crystal's structure, and relaxing or resizing it with learned potentials"}, "values": {"sites": {"Y1": {"Vzz_1e21_V_per_m2": 9.94, "asymmetry": 0.81}, "Y2": {"Vzz_1e21_V_per_m2": 6.24, "asymmetry": 0.93}, "Y3": {"Vzz_1e21_V_per_m2": -10.7, "asymmetry": 0.35}, "Sb1": {"Vzz_1e21_V_per_m2": 12.9, "asymmetry": 0.41, "Vzz_axis": "along c", "isotope": "121Sb", "quadrupole_coupling_size_MHz": 169, "highest_NQR_line_MHz": 49.1}, "Sb2": {"Vzz_1e21_V_per_m2": -11.2, "asymmetry": 0.56, "Vzz_axis": "towards a neighbouring O", "isotope": "121Sb", "quadrupole_coupling_size_MHz": 147, "highest_NQR_line_MHz": 41.9}, "O1": {"Vzz_1e21_V_per_m2": 8.05, "asymmetry": 0.17, "isotope": "17O", "quadrupole_coupling_size_MHz": 4.98, "highest_NQR_line_MHz": 1.49}, "O2": {"Vzz_1e21_V_per_m2": 7.9, "asymmetry": 0.16, "isotope": "17O", "quadrupole_coupling_size_MHz": 4.89, "highest_NQR_line_MHz": 1.46}, "O3": {"Vzz_1e21_V_per_m2": 8.1, "asymmetry": 0.86, "isotope": "17O", "quadrupole_coupling_size_MHz": 5.02, "highest_NQR_line_MHz": 1.36}, "O4": {"Vzz_1e21_V_per_m2": 8.01, "asymmetry": 0.17, "isotope": "17O", "quadrupole_coupling_size_MHz": 4.96, "highest_NQR_line_MHz": 1.48}, "O5": {"Vzz_1e21_V_per_m2": 7.41, "asymmetry": 0.14, "isotope": "17O", "quadrupole_coupling_size_MHz": 4.58, "highest_NQR_line_MHz": 1.37}, "O6": {"Vzz_1e21_V_per_m2": -2.1, "asymmetry": 0.84, "isotope": "17O", "quadrupole_coupling_size_MHz": 1.3, "highest_NQR_line_MHz": 0.352}, "O7": {"Vzz_1e21_V_per_m2": -2.61, "asymmetry": 0.26, "isotope": "17O", "quadrupole_coupling_size_MHz": 1.62, "highest_NQR_line_MHz": 0.478}}}, "ground_state": {"method": "r²SCAN", "program": "dft", "energy_above_hull_meV_per_atom": 0, "magnetic_order": "none"}, "notes_on_the_results": {"notes": ["By Löwdin's projections, Sb1's p orbital along the axis of Vzz holds 0.58 electrons, and the two across it 0.60 each on average; Sb2's p orbital along the axis of Vzz holds 0.59 electrons, and the two across it 0.59 each on average. These counts move charge from anions to cations, so they compare only between sites with like neighbours, and to about 0.03 electron. In our tests an imbalance of under 0.2 electron followed the gradient poorly.", "Where the asymmetry is near 1, Vzz's sign and axis say little."]}, "run_times": {"this_property": ["r²SCAN single point with electric field gradients (22 atoms, 144 k-points): 13 s on 16 vCPUs (AMD EPYC).", "r²SCAN single point (22 atoms, 144 k-points): 21 s on 16 vCPUs (AMD EPYC).", "Together these used 9.1 vCPU-minutes."]}}